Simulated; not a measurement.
{"formula": "Rb2LiCaBr5", "space_group": "Cmc2_1", "property": "electric field gradients and quadrupole couplings", "method": {"name": "r²SCAN+rVV10", "program": "dft", "known_error": "In our tests on 74 crystals, 83 quadrupole couplings of various elements lay typically 10% from the measured ones, and within 25% four times in five, though small ones can be far off."}, "notes": ["The gradients are for atoms at rest. Vzz is the tensor's principal value of largest size. A coupling is the size of eQVzz/h, for the isotope's tabulated quadrupole moment Q (Stone, IAEA, INDC(NDS)-0833, 2021). A site's number counts its element's sites in the structure's order.", "The remaining notes are on the crystal's structure and ground state.", "The gap of a halide in r²SCAN+rVV10 is typically 25 to 35% too narrow, by our tests."], "caution": "Some of these results are doubtful; see the notes after them.", "structure": {"cell": {"a": 4.388, "b": 19.257, "c": 13.742}, "sites": [["Rb", "4a", 0, 0.108, 0], ["Rb", "4a", 0, 0.1282, 0.3687], ["Li", "4a", 0, 0.4468, 0.2434], ["Ca", "4a", 0, 0.2048, 0.6657], ["Br", "4a", 0, 0.055, 0.6501], ["Br", "4a", 0, 0.2883, 0.0258], ["Br", "4a", 0, 0.3117, 0.3071], ["Br", "4a", 0, 0.3509, 0.6813], ["Br", "4a", 0, 0.5017, 0.4023]], "relaxed_in": "r²SCAN+rVV10", "starting_structure": "a calculated one from the Alexandria database"}, "values": {"sites": {"Rb1": {"Vzz_1e21_V_per_m2": -3.35, "asymmetry": 0.73, "isotope": "87Rb", "quadrupole_coupling_size_MHz": 10.8, "highest_NQR_line_MHz": 5.87}, "Rb2": {"Vzz_1e21_V_per_m2": 1.66, "asymmetry": 0.1, "isotope": "87Rb", "quadrupole_coupling_size_MHz": 5.36, "highest_NQR_line_MHz": 2.68}, "Li": {"Vzz_1e21_V_per_m2": 0.12, "asymmetry": 0.47, "isotope": "7Li", "quadrupole_coupling_size_MHz": 0.116, "highest_NQR_line_MHz": 0.06}, "Ca": {"Vzz_1e21_V_per_m2": -1.51, "asymmetry": 0.91, "isotope": "43Ca", "quadrupole_coupling_size_MHz": 1.49, "highest_NQR_line_MHz": 0.29}, "Br1": {"Vzz_1e21_V_per_m2": -4.83, "asymmetry": 0.0, "Vzz_axis": "at 60° to its shortest bond (to Li)", "isotope": "79Br", "quadrupole_coupling_size_MHz": 36.1, "highest_NQR_line_MHz": 18.0}, "Br2": {"Vzz_1e21_V_per_m2": -7.33, "asymmetry": 0.75, "Vzz_axis": "along b", "isotope": "79Br", "quadrupole_coupling_size_MHz": 54.7, "highest_NQR_line_MHz": 29.8}, "Br3": {"Vzz_1e21_V_per_m2": 3.69, "asymmetry": 0.84, "Vzz_axis": "along a", "isotope": "79Br", "quadrupole_coupling_size_MHz": 27.5, "highest_NQR_line_MHz": 15.3}, "Br4": {"Vzz_1e21_V_per_m2": 4.3, "asymmetry": 0.73, "Vzz_axis": "at 13° to its shortest bond (to Ca)", "isotope": "79Br", "quadrupole_coupling_size_MHz": 32.1, "highest_NQR_line_MHz": 17.4}, "Br5": {"Vzz_1e21_V_per_m2": 3.02, "asymmetry": 0.59, "Vzz_axis": "towards a neighbouring Li", "isotope": "79Br", "quadrupole_coupling_size_MHz": 22.6, "highest_NQR_line_MHz": 11.9}}}, "ground_state": {"method": "r²SCAN+rVV10", "program": "dft", "energy_above_hull_meV_per_atom": 9, "magnetic_order": "none"}, "notes_on_the_results": {"notes": ["By Löwdin's projections, Br1's p orbital along the axis of Vzz holds 1.91 electrons, and the two across it 1.87 each on average; Br2's p orbital along the axis of Vzz holds 1.91 electrons, and the two across it 1.85 each on average; Br4's p orbital along the axis of Vzz holds 1.86 electrons, and the two across it 1.91 each on average. These counts move charge from anions to cations, so they compare only between sites with like neighbours, and to about 0.03 electron. In our tests an imbalance of under 0.2 electron followed the gradient poorly.", "Where the asymmetry is near 1, Vzz's sign and axis say little."]}, "run_times": {"this_property": ["r²SCAN+rVV10 single point with electric field gradients (18 atoms, 80 k-points): 9 s on 16 vCPUs (AMD EPYC).", "r²SCAN+rVV10 single point (18 atoms, 80 k-points): 14 s on 16 vCPUs (AMD EPYC).", "Together these used 6.1 vCPU-minutes."]}}